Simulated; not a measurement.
{"fragment": "Al(CH3)2I", "formula": "AlC2H6I", "face": "Mo(111)", "about": "Part of a network of reactions for the thermal atomic layer deposition of Mo on itself. The slab was cut from the crystal at rev-vdW-DF2's lattice (a = 3.149 Å), and is 9.7 Å thick, with its lowest 50% of atoms held. In rev-vdW-DF2 its surface energy is 8% above that of the lowest face that was tried, (110). In rev-vdW-DF2's tests of this slab with Cl, CO and an adatom, a finer k-mesh than the energies' moved an energy of adsorption by up to 0.03 eV (1.5%), a wider cell (where the site was the same) by 0.010 eV (0.6%), and more held layers by 0.06 eV (3.7%), where the percentages are of those energies' mean size.", "method": "Plane-wave PAW DFT. rev-vdW-DF2 made the structures and vibrations, from starts that learned potentials proposed, and r²SCAN+rVV10, optB88-vdW and RPBE are single points on those structures. optB88-vdW is close kin to rev-vdW-DF2, so their agreement shows little, and RPBE has no dispersion, so it binds large fragments too weakly. A star marks what is adsorbed. Each fragment is alone in its cell on a clean face, where a film that grows is crowded and rough. Energies are electronic, with no zero-point energy unless they say so. The slab is Mo84, with its lowest 42 atoms held, in a cell of 1.20 nm² by 27.5 Å, with a dipole correction. Its k-mesh is 2×2 shifted for structures and 3×3 shifted for energies, which are extrapolated from a Gaussian smearing of 0.2 eV. Each energy had a search for lower electronic states. rev-vdW-DF2's also tested for a magnet, and the other methods have spin only where it found one. Free molecules and solids were relaxed in rev-vdW-DF2 too, in cells and meshes of their own, and each method has one cutoff for them and the slab. Atoms count as bonded within 1.22 times the sum of their covalent radii plus 0.1 Å, and hollows of different stacking aren't told apart. Wavenumbers are with the slab held still, so by the reduced mass the stretch of a bond to one of its atoms is too low, by up to about half where that atom is much the lighter.", "search": "The learned potential PET-MAD relaxed 112 starts, which were made by docking it at random sites. It then tried 64 changes to the lowest. Another learned potential relaxed 144 more starts. DFT relaxed 3 of the proposed structures.", "known_errors": ["Against 9 binding energies of H, O and small molecules on Ru, Rh and Ir, derived from measurements, the mean absolute error was 0.33 eV (29% of the mean size) in rev-vdW-DF2, 0.49 (43%) in r²SCAN+rVV10, 0.33 (29%) in optB88-vdW and 0.29 (25%) in RPBE. In rev-vdW-DF2, all of them were too strong. RPBE's error is mostly that of NH₃ and two alkanes, which it binds too weakly or not at all. In rev-vdW-DF2, 7 differences between them of over 0.2 eV (0.61 on average) were 25% off, and 100% had the right sign. So rev-vdW-DF2 missed our pass mark (0.2 eV and 25%, with differences under 50% off and 85% right in sign). Trends between faces are barely tested. No measured case had a halogen, a precursor or a large ligand, or was on Mo or a compound.", "In all 26 whole reactions that were checked against tabulated enthalpies (of metal halides, carbonyls and RuO₄), all four methods put the way from the gaseous precursor to the film too far uphill, by a mean 1.6 to 1.9 eV a molecule (47% to 57% of the mean size). Their spread doesn't show this error, and how it's shared among the steps is unknown.", "A random 75 early fragments were searched again, about three times as hard and from another seed. In rev-vdW-DF2 that found a state over 0.1 eV lower (3% of a mean formation energy) in 6 of them, by at most 0.8 eV. The larger ones among them had had about 50 to 65 starts on PET-MAD, where later ones have 112."], "first_starts_that_became_something_else_on_PET-MAD": {"Al(CH3)2* + I*": 82, "Al(CH3)* + CH3* + I*": 3}, "adsorption_energy_eV": {"reaction": "Al(CH3)2I(g) → Al(CH3)2I*", "rev-vdW-DF2": -3.52, "r²SCAN+rVV10": -4.02, "optB88-vdW": -3.39, "RPBE": -2.29, "range": "1.73 eV, 52% of their mean size (0.63 eV without RPBE)", "signs": "agree"}, "formation_energy_eV": {"reaction": "Al(solid) + 2 CH4(g) + HI(g) → Al(CH3)2I* + 1.5 H2(g)", "rev-vdW-DF2": -3.25, "r²SCAN+rVV10": -3.69, "optB88-vdW": -3.32, "RPBE": -1.95, "range": "1.74 eV, 57% of their mean size (0.44 eV without RPBE)", "signs": "agree"}, "desorption": {"about": "Whole, by detailed balance with an ideal gas, assuming that every collision sticks with no barrier, on 15 sites a nm². It may react sooner. The adsorbate's atoms vibrate harmonically on a rigid slab, with imaginary modes and those under 50 cm⁻¹ raised to that, which understates the entropy of what is loosely bound.", "°C": [200, 300, 400], "rev-vdW-DF2_zero_point_change_on_adsorbing_eV": -0.02, "free_energy_of_adsorption_at_10_Pa_eV": {"rev-vdW-DF2": [-2.08, -1.78, -1.48], "r²SCAN+rVV10": [-2.57, -2.28, -1.98], "optB88-vdW": [-1.94, -1.64, -1.35], "RPBE": [-0.85, -0.55, -0.25]}, "log10_rate_constant_per_s": {"rev-vdW-DF2": [-18.3, -11.9, -7.4], "r²SCAN+rVV10": [-23.6, -16.3, -11.1], "optB88-vdW": [-16.9, -10.7, -6.4], "RPBE": [-5.3, -1.1, 1.8], "range": [18.3, 15.2, 12.9], "range_without_RPBE": [6.7, 5.6, 4.7]}}, "in_rev-vdW-DF2": {"bonded": "Al to 7 Mo; C to 1 Mo (×2); I to 1 Mo", "bonds_to_the_slab_Å": {"Al1–Mo(s)": [2.67, 2.71, 2.71, 2.91, 3.06, 3.16, 3.18], "C2–Mo(s)": [2.28], "C6–Mo(s)": [2.28], "I10–Mo(s)": [2.75]}, "own_bonds_Å": {"Al1–C2": 2.19, "Al1–C6": 2.19, "Al1–I10": 3.0}, "bader_charge_e": -0.31, "bader_charges_e": {"Al1": 1.51, "C2": -0.71, "C6": -0.71, "I10": -0.54}, "work_function_eV": {"clean": 4.27, "with_it": 4.09}, "d_band_centre_of_the_bonded_atoms_when_clean_eV": -0.17, "largest_move_of_a_slab_atom_Å": 0.12, "wavenumbers_cm-1": "18 30 96 116 156 180 182 190 202 242 269 301 402 413 492 548 588 614 1152 1167 1350 1363 1365 1381 2811 2839 2914 2923 2964 2978", "poses_and_their_eV_above_it_on_the_structures_mesh": [["Al to 7 Mo; C to 1 Mo (×2); I to 1 Mo", 0.0], ["Al to 3 Mo; C to 1 Mo (×2); I to 1 Mo", 0.67]], "structure_Å": "Al1 0.00 0.00 1.11; C2 -0.57 1.75 2.28; H3 -0.42 1.12 3.17; H4 0.13 2.61 2.43; H5 -1.62 2.11 2.36; C6 -1.11 -1.48 2.29; H7 -0.46 -1.16 3.13; H8 -2.15 -1.25 2.58; H9 -0.96 -2.58 2.26; I10 2.43 -0.33 2.84; Mo(s) 0.12 -0.01 -1.56; Mo(s) 0.96 -2.41 -0.69; Mo(s) 1.79 1.91 -0.70; Mo(s) -2.40 0.48 -0.72; Mo(s) 2.69 -0.50 0.11; Mo(s) -1.59 -1.94 0.11; Mo(s) -0.74 2.41 0.11"}, "doubts": ["Some of these results are doubtful; see the notes after them."], "notes_on_the_results": {"doubts": ["In DFT 1 of its 3 starts didn't stay whole, and the lowest of those became Al(CH3)2* + I*, so this minimum may be a high and short-lived one, whose energy is no guide to how strongly the face binds it."]}, "run_times": ["a search for a fragment's poses with the learned potential PET-MAD (94 atoms): 589 s on 16 vCPUs (AMD EPYC).", "relaxations with a learned potential, and not DFT (94 atoms): 31 s on one shared H100.", "rev-vdW-DF2 relaxation of a slab, 4 runs (84 to 94 atoms): 71 to 422 s each on 16 vCPUs (AMD EPYC, Intel Xeon).", "rev-vdW-DF2 single point on a slab, with a search for lower electronic states, 2 runs (84 atoms): 73 to 595 s each on 16 vCPUs (AMD EPYC, Intel Xeon).", "r²SCAN+rVV10 single point on a slab, with a search for lower electronic states, 2 runs (84 to 94 atoms): 220 to 1,218 s each on 16 vCPUs (AMD EPYC, Intel Xeon).", "optB88-vdW single point on a slab, with a search for lower electronic states, 2 runs (84 to 94 atoms): 70 to 93 s each on 16 vCPUs (AMD EPYC).", "RPBE single point on a slab, with a search for lower electronic states, 2 runs (84 to 94 atoms): 80 to 85 s each on 16 vCPUs (AMD EPYC, Intel Xeon).", "a run of the DFT code that needed more memory (94 atoms): 943 s on 16 vCPUs (Intel Xeon).", "rev-vdW-DF2 single point on a slab, with a search for lower electronic states (94 atoms): 1,625 s on 32 vCPUs (Intel Xeon).", "rev-vdW-DF2 force constants of an adsorbate by finite differences in the DFT code, 2 runs (94 atoms): 753 to 1,257 s each on 16 vCPUs (AMD EPYC)."]}